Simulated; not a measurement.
{"formula": "AgZn2InS4", "space_group": "I-42m", "property": "relaxed structure and formation energy", "method": {"name": "r²SCAN", "program": "dft", "known_error": "On compounds other than oxides and halides in our tests, it missed measured formation enthalpies by 0.06 eV per atom and volumes by 1.6% on average. Its competing phases and elements may have used any of our builds. Put on one zero, their energies agreed within 0.13 meV per atom in nine of ten, but about one magnetic run in fifty ended in another state."}, "notes": ["A learned potential took the relaxation's first steps, and DFT finished it. No distortion of lower symmetry was looked for, except any that an order of spins or orbitals brings, so the crystal may be unstable against one.", "The hull is built from a list of measured and predicted phases of these elements, in the same method. Most of those were relaxed by a learned potential and then loosely by DFT, which in a few left the potential's cell as it was.", "In our tests the cohesive energies of 22 transition metals missed by 0.4 eV per atom on average, and a compound carries its elements' errors in proportion.", "Our list of phases has no other structure of this formula, so none was compared.", "r²SCAN puts Cu's and Ag's filled d levels too high, so such a compound's gap is typically 0.6 to 1.1 eV too narrow, and can close."], "values": {"formation_energy_eV_per_atom": -0.761, "energy_above_hull_meV_per_atom": 18, "cohesive_energy_eV_per_atom": 3.26, "band_gap_eV": 1.52, "gap_is_direct": true, "least_direct_gap_eV": 1.52, "density_g_per_cm3": 4.56, "volume_Å3_per_atom": 21.93, "magnetic_order": "none", "dimensions_of_bonding": 3, "is_polar": false, "nearest_neighbours_Å": {"Zn–S": 2.35, "In–S": 2.47, "Ag–S": 2.53}, "neighbours": {"Ag": "4 S at 2.53 Å [AgS₄ tetrahedron, angles 105 to 112°]", "Zn": "4 S at 2.35 Å [ZnS₄ tetrahedron, angles 107 to 114°]", "In": "4 S at 2.47 Å [InS₄ tetrahedron, angles 103 to 113°]", "S": "2 Zn at 2.35 Å, 1 In at 2.47 Å and 1 Ag at 2.53 Å"}, "shortest_distances_of_other_pairs_Å": {"Ag–In": 3.95, "Zn–Zn": 3.95, "Ag–Zn": 3.96, "Zn–In": 3.96}, "lowest_mixture_of_other_formulas": [{"formula": "ZnS", "space_group": "F-43m", "share_of_atoms": 0.5, "formation_energy_eV_per_atom": -0.982, "structure_is_from": "the Materials Project"}, {"formula": "AgInS2", "space_group": "I-42d", "share_of_atoms": 0.5, "formation_energy_eV_per_atom": -0.576, "structure_is_from": "the Materials Project"}], "energy_above_that_mixture_meV_per_atom": 18}, "measured": ["Measured on Ag0.5In0.5ZnS2 (alloy): optical gap 1.95 eV (solid solution of ZnS and AgInS2)."], "structure": {"cell": {"a": 5.588, "c": 11.236}, "sites": [["Ag", "2a", 0, 0, 0], ["Zn", "4d", 0, 0.5, 0.25], ["In", "2b", 0, 0, 0.5], ["S", "8i", 0.2455, 0.2455, 0.3637]], "relaxed_in": "r²SCAN", "before_relaxation": {"source": "a calculated one, made by putting other elements into a structure from the Materials Project or the Crystallography Open Database and relaxing it with the learned potential PET-OMat", "space_group": "I-42m", "cell": {"a": 5.651, "c": 11.295}, "sites": [["Ag", "2a", 0, 0, 0], ["Zn", "4d", 0, 0.5, 0.25], ["In", "2b", 0, 0, 0.5], ["S", "8i", 0.2464, 0.2464, 0.3643]]}}, "notes_on_the_results": {"notes": ["Through its 4 S, Ag shares corners with 8 Zn and 4 In. Through its 4 S, Zn shares corners with 4 Ag, 4 Zn (Zn–S–Zn 114°) and 4 In. Through its 4 S, In shares corners with 4 Ag and 8 Zn.", "The formation energy is relative to fcc Ag, hcp Zn, tetragonal In and orthorhombic S₈.", "No moments survive from a start with parallel spins.", "The band gap is direct, at Γ."]}, "run_times": {"relaxation_and_ground_state": ["The learned potential PET-MAD, first guess at the structure, which DFT may not use (8 atoms): 8 s on 4 vCPUs (AMD EPYC).", "r²SCAN single point, 2 runs (8 atoms): 9 s (75 k-points, spin-polarised) and 26 s (245 k-points) on 4 vCPUs.", "r²SCAN relaxation (8 atoms, 75 k-points, 3 steps): 9 s on 4 vCPUs (AMD EPYC).", "r²SCAN single point with band energies, 2 runs (8 atoms, 75 k-points): 14 s (bands at 3 k-points) and 24 s (bands at 38 k-points) on 4 vCPUs (Intel Xeon).", "Together these used 6.0 vCPU-minutes."]}}